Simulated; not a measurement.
{"formula": "CeNi9Ge4", "space_group": "I4/mcm", "property": "relaxed structure and formation energy", "method": {"name": "r²SCAN", "program": "dft", "known_error": "On alloys and other crystals with few anions or none in our tests, it missed measured formation enthalpies by 0.05 eV per atom and volumes by 1.5% on average. Its competing phases and elements may have used any of our builds. Put on one zero, their energies agreed within 0.13 meV per atom in nine of ten, but about one magnetic run in fifty ended in another state."}, "notes": ["A learned potential took the relaxation's first steps, and DFT finished it. No distortion of lower symmetry was looked for, except any that an order of spins or orbitals brings, so the crystal may be unstable against one.", "The hull is built from a list of measured and predicted phases of these elements, in the same method. Most of those were relaxed by a learned potential and then loosely by DFT, which in a few left the potential's cell as it was.", "In our tests the cohesive energies of 22 transition metals missed by 0.4 eV per atom on average, and a compound carries its elements' errors in proportion.", "The states at the Fermi level are averaged over about 0.1 eV.", "A label such as Ni1 counts that element's sites, in the structure's order.", "The formation energy is relative to fcc Ce, ferromagnetic fcc Ni and diamond Ge.", "Our list of phases has no other structure of this formula, so none was compared.", "r²SCAN leaves the 4f electron of trivalent Ce at the Fermi level, which can make an insulator a metal. A partly filled 4f shell has several states in r²SCAN, and a calculation can end in one that is up to 0.1 eV per atom above the lowest.", "r²SCAN can give a metal moments that are too large, or that the real one lacks, and can choose the wrong order.", "The moment on Ce is the spin alone, without the orbital moment, which opposes the spin and is usually larger."], "caution": "Some of these results are doubtful; see the notes after them.", "structure": {"cell": {"a": 7.895, "c": 11.656}, "sites": [["Ce", "4a", 0, 0, 0.25], ["Ni", "4d", 0, 0.5, 0], ["Ni", "16k", 0.0671, 0.2048, 0], ["Ni", "16l", 0.1243, 0.6243, 0.3184], ["Ge", "16l", 0.1738, 0.6738, 0.1214]], "relaxed_in": "r²SCAN", "before_relaxation": {"source": "a calculated one from the Materials Project", "space_group": "I4/mcm", "cell": {"a": 7.943, "c": 11.7}, "sites": [["Ce", "4a", 0, 0, 0.25], ["Ni", "4d", 0, 0.5, 0], ["Ni", "16k", 0.0662, 0.2036, 0], ["Ni", "16l", 0.1228, 0.6228, 0.3187], ["Ge", "16l", 0.1757, 0.6757, 0.1222]]}}, "values": {"formation_energy_eV_per_atom": -0.381, "energy_above_hull_meV_per_atom": 13, "cohesive_energy_eV_per_atom": 4.76, "band_gap_eV": 0.0, "states_at_fermi_level_per_eV_per_atom": 0.87, "unenhanced_sommerfeld_coefficient_mJ_per_K2_per_mol_of_atoms": 2.04, "density_g_per_cm3": 8.77, "volume_Å3_per_atom": 12.97, "magnetic_order": "antiferromagnetic", "kind_of_order_is_decided_in_this_method": false, "net_moment_μB_per_formula_unit": 0.0, "dimensions_of_bonding": 3, "is_polar": false, "nearest_neighbours_Å": {"Ni–Ge": 2.36, "Ni–Ni": 2.39, "Ce–Ni": 3.22}, "neighbours": {"Ce": "16 Ni (8 at 3.22 and 8 at 3.37 Å) and 8 Ge at 3.28 Å", "Ni1": "8 Ni (4 at 2.39 and 4 at 2.53 Å) and 4 Ge at 2.40 Å [icosahedron]", "Ni2": "6 Ni (1 at 2.39, 2 at 2.41 and 3 at 2.55 Å), 4 Ge (2 at 2.50 and 2 at 2.56 Å) and 2 Ce at 3.37 Å", "Ni3": "4 Ge (2 at 2.36 and 2 at 2.49 Å), 6 Ni (3 at 2.53, 2 at 2.55 and 1 at 2.78 Å) and 2 Ce at 3.22 Å", "Ge": "9 Ni at 2.36 to 2.56 Å, 1 Ge at 2.83 Å and 2 Ce at 3.28 Å"}, "lowest_mixture_of_other_formulas": [{"formula": "Ni3Ge", "space_group": "Pm-3m", "share_of_atoms": 0.629, "formation_energy_eV_per_atom": -0.244, "structure_is_from": "the Materials Project"}, {"formula": "CeNi2Ge2", "space_group": "P4/nmm", "share_of_atoms": 0.286, "formation_energy_eV_per_atom": -0.705, "structure_is_by_analogy": true}, {"formula": "CeNi4Ge", "space_group": "Cmmm", "share_of_atoms": 0.086, "formation_energy_eV_per_atom": -0.458, "structure_is_by_analogy": true}], "energy_above_that_mixture_meV_per_atom": 13}, "measured": ["Measurements find no magnetic order, down to 0.08 K, by specific heat and magnetic susceptibility, on a polycrystal (Peyker et al., Journal of Physics: Condensed Matter, 2009).", "The measured effective moment of the f ion is about 2.5 μB, fitted above 100 K, from a modified Curie–Weiss fit, on a polycrystal (Peyker et al., arXiv:0812.3309, 2008).", "Measured on CeNi9Ge4 (phase not stated): Sommerfeld coefficient 393 mJ/(K²·mol of atoms) (0.08 K, C/T at 80 mK, not extrapolated; non-Fermi-liquid heavy fermion, specific heat).", "Measured on CeNi9Ge4 (phase not stated): Sommerfeld coefficient 393 mJ/(K²·mol of atoms) (0.08 K, C/T at 80 mK, non-Fermi-liquid, still temperature dependent)."], "notes_on_the_results": {"notes": ["The relaxed crystal is itself among the listed phases, one from the Materials Project, and the Materials Project or the COD lists a sample in its space group.", "The magnetic order is undecided, since the lowest states are too close to rank with confidence."]}, "run_times": {"relaxation_and_ground_state": ["The learned potential PET-OMat, first guess at the structure, which DFT may not use (28 atoms): 15 s on 4 vCPUs (AMD EPYC).", "r²SCAN single point, 2 runs (28 atoms): 24 s (5×5×5 k-mesh, light settings) and 36 s (3×3×3 k-mesh, spin-polarised) on 4 vCPUs (Intel Xeon).", "r²SCAN single point, 7 runs (spin-polarised): from 16 s (28 atoms, 128 k-points, light settings) to 6.5 min (56 atoms, 64 k-points, light settings) on 16 vCPUs, summing to 14 min.", "r²SCAN single point (56 atoms, 64 k-points, spin-polarised, light settings): 50 s on 32 vCPUs (Intel Xeon).", "r²SCAN relaxation (28 atoms, 5×5×5 k-mesh, spin-polarised, 5 steps): 38 s on 16 vCPUs (AMD EPYC).", "r²SCAN single point, 3 runs (spin-polarised, light settings): from 1.8 min (28 atoms, 5×5×5 k-mesh) to 8.8 min (56 atoms, 64 k-points) on 16 vCPUs, summing to 17 min.", "r²SCAN single point with band energies, 2 runs (56 atoms, 150 k-points, bands at 58 k-points, spin-polarised): 3.0 to 3.7 min each on 16 vCPUs (AMD EPYC).", "Together these used 11 vCPU-hours."]}}